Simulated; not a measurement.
{"formula": "NaZn(OH)3", "space_group": "P4_2bc", "property": "relaxed structure and formation energy", "method": {"name": "r²SCAN", "program": "dft", "known_error": "On oxides and halides in our tests, it missed measured formation enthalpies by 0.07 eV per atom and volumes by 1% on average. Its competing phases and elements may have used any of our builds. Put on one zero, their energies agreed within 0.13 meV per atom in nine of ten, but about one magnetic run in fifty ended in another state."}, "notes": ["A learned potential took the relaxation's first steps, and DFT finished it. No distortion of lower symmetry was looked for, except any that an order of spins or orbitals brings, so the crystal may be unstable against one.", "The hull is built from a list of measured and predicted phases of these elements, in the same method. Most of those were relaxed by a learned potential and then loosely by DFT, which in a few left the potential's cell as it was.", "The formation energy leaves out zero-point energy, which matters with so much hydrogen.", "A label such as O1 counts that element's sites, in the structure's order.", "The formation energy is relative to bcc Na, hcp Zn, O₂ molecules and H₂ molecules.", "Our list of phases has no other structure of this formula, so none was compared.", "The gap in r²SCAN is typically 20 to 30% too narrow, by our tests."], "values": {"formation_energy_eV_per_atom": -1.37, "energy_above_hull_meV_per_atom": 0, "cohesive_energy_eV_per_atom": 3.63, "band_gap_eV": 3.88, "gap_is_direct": false, "least_direct_gap_eV": 3.92, "density_g_per_cm3": 3.05, "volume_Å3_per_atom": 9.49, "magnetic_order": "none", "dimensions_of_bonding": 3, "is_polar": true, "nearest_neighbours_Å": {"O–H": 0.97, "Zn–O": 1.94, "Na–O": 2.34}, "neighbours": {"Na": "6 O at 2.34 to 2.77 Å [NaO₆ octahedron, uneven bonds, angles 76 to 98°]", "Zn": "4 O at 1.94 to 2.00 Å [ZnO₄ tetrahedron, angles 102 to 123°]", "O1": "1 H at 0.98 Å, 2 Zn at 1.94 and 2.00 Å (Zn–O–Zn 116°) and 1 Na at 2.34 Å", "O2": "1 H at 0.97 Å, 1 Zn at 1.97 Å and 4 Na at 2.40 to 2.77 Å", "O3": "1 H at 0.97 Å, 1 Zn at 1.95 Å and 1 Na at 2.40 Å", "H1 and H3": "1 O at 0.97 to 0.98 Å, facing 1 O at 1.83 to 1.84 Å (O–H···O 162 to 165°)", "H2": "1 O at 0.97 Å, facing 1 O at 2.10 Å (O–H···O 167°)"}, "shortest_distances_of_other_pairs_Å": {"Na–Zn": 3.0, "Na–Na": 3.25, "Zn–Zn": 3.35}, "lowest_mixture_of_other_formulas": [{"formula": "Na2Zn(OH)4", "space_group": "P2_1/c", "share_of_atoms": 0.589, "formation_energy_eV_per_atom": -1.395, "structure_is_from": "OQMD"}, {"formula": "NaOH·4H2O", "space_group": "C2", "share_of_atoms": 0.268, "formation_energy_eV_per_atom": -1.146, "structure_is_from": "the Materials Project"}, {"formula": "ZnO", "space_group": "P6_3mc", "share_of_atoms": 0.143, "formation_energy_eV_per_atom": -1.636, "structure_is_from": "the Materials Project"}], "energy_above_that_mixture_meV_per_atom": -7}, "structure": {"cell": {"a": 10.769, "c": 5.237}, "sites": [["Na", "8c", 0.0921, 0.1196, 0], ["Zn", "8c", 0.0556, 0.3076, 0.4681], ["O", "8c", 0.0662, 0.3305, 0.0893], ["O", "8c", 0.0991, 0.1327, 0.5275], ["O", "8c", 0.1223, 0.6858, 0.5326], ["H", "8c", 0.0172, 0.642, 0.0399], ["H", "8c", 0.1364, 0.811, 0.0243], ["H", "8c", 0.1412, 0.6785, 0.7139]], "relaxed_in": "r²SCAN", "before_relaxation": {"source": "a calculated one from the Materials Project", "space_group": "P4_2bc", "cell": {"a": 10.941, "c": 5.421}, "sites": [["Na", "8c", 0.0915, 0.126, 0], ["Zn", "8c", 0.0542, 0.3035, 0.4823], ["O", "8c", 0.0695, 0.3367, 0.1163], ["O", "8c", 0.0998, 0.1301, 0.5368], ["O", "8c", 0.1235, 0.6868, 0.5407], ["H", "8c", 0.0117, 0.6334, 0.0622], ["H", "8c", 0.1345, 0.8105, 0.0257], ["H", "8c", 0.1406, 0.6765, 0.7185]]}}, "notes_on_the_results": {"notes": ["Through its 6 O, Na shares edges with 5 Na and 2 Zn, and corners with 2 Na (Na–O–Na 173°) and 3 Zn. Through its 4 O, Zn shares edges with 2 Na, and corners with 3 Na and 2 Zn (Zn–O–Zn 116°).", "The relaxed crystal is itself among the listed phases, one from the Materials Project, and the Materials Project or the COD lists a sample in its space group.", "No moments survive from a start with parallel spins.", "The band gap is indirect, from a point near k = (0, 0, 0.33) to Γ. The least direct gap lies at Γ. Here k is in the reciprocal axes of the conventional cell."]}, "run_times": {"relaxation_and_ground_state": ["The learned potential PET-MAD, first guess at the structure, which DFT may not use (64 atoms): 19 s on 4 vCPUs (AMD EPYC).", "r²SCAN single point, 2 runs (64 atoms): 20 s (24 k-points, spin-polarised) and 22 s (72 k-points) on 16 vCPUs (AMD EPYC).", "r²SCAN relaxation (64 atoms, 24 k-points, 6 steps): 27 s on 16 vCPUs (AMD EPYC).", "r²SCAN single point with band energies, 2 runs (64 atoms, 24 k-points): 16 s (bands at 9 k-points) and 20 s (bands at 28 k-points) on 16 vCPUs (AMD EPYC).", "Together these used 29 vCPU-minutes."]}}